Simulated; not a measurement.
{"formula": "Pt2AgSi4", "space_group": "R-3m", "property": "plasma frequency and Fermi velocity", "method": {"name": "r²SCAN", "program": "The DFT code and BoltzTraP2 26.3.1", "known_error": "In our tests on 28 metals, its plasma frequencies missed the measured ones by 13% in the median and were mostly too high, most of all in the magnets Fe and FeSn, at 1.7 and 2.6 times the measured."}, "notes": ["BoltzTraP2 interpolated the bands from 264 irreducible k-points. The sums over the Fermi surface are at 300 K, without spin–orbit coupling. The plasma frequency is Drude's, unscreened. All electrons are taken to have one mean free path λ, which isn't calculated. Correlations that make electrons heavier are left out."], "structure": {"cell": {"a": 3.975, "c": 25.892}, "sites": [["Pt", "6c", 0, 0, 0.1041], ["Ag", "3a", 0, 0, 0], ["Si", "6c", 0, 0, 0.1983], ["Si", "6c", 0, 0, 0.3982]], "relaxed_in": "r²SCAN", "starting_structure": "a calculated one from the Alexandria database"}, "values": {"plasma_frequency_eV": 5.28, "rms_fermi_velocity_1e5_m_per_s": 8.01, "resistivity_times_mean_free_path_1e-16_ohm_m2": 15.1, "lowest_plasma_frequency_eV": 3.09, "highest_plasma_frequency_eV": 6.08, "resistivity_times_mean_free_path_along_best_axis_1e-16_ohm_m2": 11.6, "resistivity_times_mean_free_path_along_worst_axis_1e-16_ohm_m2": 37.1}, "ground_state": {"method": "r²SCAN", "program": "dft", "energy_above_hull_meV_per_atom": 98, "magnetic_order": "none"}, "notes_on_the_results": {"notes": ["The plasma frequency is 6.08 eV in the ab plane and 3.09 along c, with a root mean square of 5.28. On their own k-mesh, these sums have 0.28 states per eV and atom at the Fermi level.", "The resistivity times λ is 11.6 × 10⁻¹⁶ Ω m² in the ab plane and 37.1 along c, with a harmonic mean of 15.1."]}, "run_times": {"this_property": ["r²SCAN single point with band energies (7 atoms, 400 k-points, bands at 80 k-points): 7 s on 4 vCPUs (AMD EPYC).", "r²SCAN single point with band energies, 2 runs (7 atoms, 400 k-points): 8 s (bands at 264 k-points) and 9 s (bands at 320 k-points) on 16 vCPUs (AMD EPYC).", "BoltzTraP2, band interpolation and Boltzmann transport, 2 runs (7 atoms, 6 bands): 8 s (80 irreducible k-points) and 8 s (264 irreducible k-points) on 4 vCPUs (AMD EPYC).", "Together these used 6.1 vCPU-minutes."]}}